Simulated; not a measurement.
{"formula": "Ag2CdSnSe2S2", "space_group": "Fmm2", "property": "piezoelectric response", "method": {"name": "r²SCAN+rVV10, from the Berry phases and stresses of strained cells, the Born charges and the vibrations at Γ, at 0 K, with the response to a field in r²SCAN", "program": "dft", "known_error": "In our tests of r²SCAN on three crystals like wurtzite, d₃₃ was 2 to 20% from the measured one, and a soft crystal's coefficients, or those whose electrons' and atoms' parts largely cancel, can be much further off."}, "notes": ["The coefficients are the independent ones of one domain, in Voigt's notation, with x along a and y in the plane of a and b. e is for a held strain, and d for a free crystal.", "The remaining notes are on the crystal's structure and ground state.", "The ground state's two gaps alone don't show whether spin–orbit coupling has inverted the bands.", "r²SCAN+rVV10 puts Cu's and Ag's filled d levels too high, so such a compound's gap is typically 0.6 to 1.1 eV too narrow, and can close."], "caution": "Some of these results are doubtful; see the notes after them.", "structure": {"cell": {"a": 8.15, "b": 8.374, "c": 12.09}, "sites": [["Ag", "8b", 0.25, 0.25, 0], ["Cd", "4a", 0, 0, 0.2307], ["Sn", "4a", 0, 0, 0.7364], ["Se", "8c", 0, 0.2444, 0.8605], ["S", "8d", 0.2376, 0, 0.6143]], "relaxed_in": "r²SCAN+rVV10", "starting_structure": "a calculated one from the Open Quantum Materials Database"}, "values": {"largest_longitudinal_e_C_per_m2": 0.32, "largest_longitudinal_d_pC_per_N": 9.8, "largest_shear_d_pC_per_N": 19.0, "size_of_hydrostatic_d_pC_per_N": 0.2, "largest_longitudinal_g_mV_m_per_N": 93.7, "largest_thickness_coupling_k2_percent": 1.3, "largest_shear_thickness_coupling_k2_percent": 4.2, "largest_clamped_film_e31f_C_per_m2": 0.35, "largest_harvesting_figure_GPa": 1.2, "e_C_per_m2": {"e15": -0.29, "e24": 0.24, "e31": -0.26, "e32": 0.29, "e33": 0.0}, "d_pC_per_N": {"d15": -15.9, "d24": 19.0, "d31": -5.9, "d32": 7.0, "d33": -1.3}, "elastic_constants_GPa": {"C11": 77.7, "C12": 38.4, "C13": 49.0, "C22": 84.8, "C23": 53.8, "C33": 69.0, "C44": 12.5, "C55": 18.3, "C66": 6.0}}, "ground_state": {"method": "r²SCAN+rVV10", "program": "dft", "energy_above_hull_meV_per_atom": 24, "magnetic_order": "none"}, "notes_on_the_results": {"notes": ["The longitudinal e is largest in size along (x, y, z) = (0.82, 0.00, 0.58), at −0.32 C/m². Of that, +0.74 comes from the electrons with the atoms held, and −1.06 from the atoms' shifts.", "A plate's most nearly longitudinal thickness vibration has a coupling k² of up to 1.3%, with the plate's normal along (x, y, z) = (0.81, 0.00, 0.59). Along it, the static permittivity with the cell held is 11.2, and the stiffness against stretching is 80 GPa. A shear thickness vibration's k² is up to 4.2%, with the normal along a.", "In a film that its substrate holds in the plane, the transverse coefficient e₃₁,f, which is the charge on its faces for a stretch in the plane, is up to 0.35 C/m² in size, with the film's normal along (x, y, z) = (0.82, 0.00, 0.57). The harvesting figure e₃₁,f²/ε is up to 1.2 GPa, with the normal along (x, y, z) = (0.82, 0.00, 0.57), where the film's relative permittivity is 11.4.", "In size, the largest longitudinal d is 9.8 pC/N, along (x, y, z) = (0.00, 0.83, 0.56). The largest voltage coefficient g of a plate with electrodes on its faces, which is d over the free crystal's permittivity, both along its normal, is 93.7 mV m/N, along (x, y, z) = (0.00, 0.81, 0.58). The largest shear coefficient of any cut is 19.0 pC/N in size, with the field along b, and the shear in a plane that contains the field. The hydrostatic coefficient, which is the polarisation that an equal pressure on all sides gives, is 0.2 pC/N in size. For a field along the polar axis, in whichever sense gives the larger result, the least of the three principal strain coefficients is −5.9 pC/N.", "Spin–orbit coupling may invert the bands, and these values, which leave it out, could then be far off."]}, "run_times": {"this_property": ["r²SCAN+rVV10 finite-difference Γ-point phonons with their ground state (8 atoms, 180 k-points): 5.0 min on 16 vCPUs (Intel Xeon).", "r²SCAN DFPT permittivity and Born charges with their ground state (8 atoms, 180 k-points, 2,560-point k-mesh for the field's response in a reduced basis): 12 min on 32 vCPUs (AMD EPYC).", "r²SCAN+rVV10 single point with Berry-phase polarisation, 7 runs (8 atoms, 8×8×8 k-mesh): 38 to 93 s each on 16 vCPUs, summing to 6.2 min.", "Together these used 9.1 vCPU-hours."]}}